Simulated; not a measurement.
{"formula": "Cs2RbTl3Cl6", "space_group": "C2/m", "property": "refractive index and optical absorption", "method": {"name": "r²SCAN+rVV10 by independent particles, moved to HSE06's gap, without excitons, local fields, phonons or spin–orbit coupling", "program": "dft", "known_error": "In our tests on 54 crystals with direct gaps over 1.2 eV, it missed the refractive index measured below the gap by 3% on average, while Abbe numbers were about a quarter too high, and absorption near the edge was often only half the measured."}, "notes": ["If p, d or f levels of Tl form a band edge, spin–orbit coupling mixes them, which can brighten a weak or forbidden transition, though not one that parity forbids, and can shrink the spread between polarisations.", "The onsets share the error of HSE06's gap. In our tests on ten halides of Tl or Pb, HSE06 without spin–orbit coupling missed the measured gap by 0.3 eV on average, either way.", "In our tests on five halides of Tl or Pb, HSE06's gap with the coupling was 0.4 to 1.0 eV narrower than the measured one.", "Coordinates of k are in the reciprocal axes of the conventional cell.", "The remaining notes are on the crystal's structure and ground state.", "Without spin–orbit coupling, the gap in r²SCAN+rVV10 of a halide of Tl or Pb is typically about 10% too narrow.", "With spin–orbit coupling a gap in r²SCAN+rVV10 is usually too narrow, so it needn't be nearer the real one than the gap without."], "caution": "Some of these results are doubtful; see the notes after them.", "values": {"refractive_index_at_long_wavelengths": 1.8, "electronic_permittivity": 3.23, "refractive_index_at_589_nm": 1.84, "refractive_index_at_589_nm_by_polarisation": {"at 35° from c": 1.83, "at 46° from a": 1.84, "along b": 1.84}, "birefringence_at_long_wavelengths": 0.013, "birefringence_at_589_nm": 0.014, "abbe_number": 27, "onset_of_direct_absorption_at_1_per_μm_eV": 4.78, "onset_above_band_gap_eV": 0.37, "onset_of_direct_absorption_at_10_per_μm_eV": 5.22, "direct_absorption_at_589_nm_per_μm": 0, "efficiency_of_an_ideal_solar_cell_0.5_μm_thick_by_direct_absorption_percent": 0.0}, "structure": {"cell": {"a": 20.076, "b": 4.673, "c": 9.251, "beta": 101.2}, "sites": [["Cs", "4i", 0.3326, 0, 0.684], ["Rb", "2a", 0, 0, 0], ["Tl", "2c", 0, 0, 0.5], ["Tl", "4i", 0.334, 0, 0.1791], ["Cl", "4i", 0.1602, 0, 0.5783], ["Cl", "4i", 0.1641, 0, 0.0483], ["Cl", "4i", 0.4931, 0, 0.2486]], "relaxed_in": "r²SCAN+rVV10", "starting_structure": "a calculated one from the Alexandria database"}, "ground_state": {"method": "r²SCAN+rVV10", "program": "dft", "energy_above_hull_meV_per_atom": 42, "magnetic_order": "none"}, "notes_on_the_results": {"notes": ["Every transition is moved up by 0.64 eV, which makes the least direct gap 4.53 eV, as in HSE06. The band gap in HSE06 is 4.42 eV, and without phonons nothing is absorbed between the two.", "The transition across r²SCAN+rVV10's least direct gap, at the zone-boundary point k = (1, 0, −0.5), is forbidden or nearly so: its Kane energy 2|p|²/m is under 0.01 eV. The first transition at that point whose mean Kane energy is 1 eV or more lies 0.15 eV higher.", "Some polarisation reaches 1 per μm at 4.69 eV, and at 5.06 eV all of them do, a spread of 0.37 eV. The first polarisation lies at 37° from c and the last at 48° from c, 84° apart.", "Up to 12 eV, the mean ε₂, smoothed by 0.1 eV, has 5 peaks, of which the lowest in energy and the most prominent are 5.7 at 7.1 eV, 3.4 at 8.1 eV, 2.2 at 10.0 eV and 2.3 at 10.9 eV.", "Spin–orbit coupling, which is left out, narrows the least direct gap by 0.19 eV, and may move the onsets by as much."]}, "run_times": {"this_property": ["HSE06 single point with band energies (12 atoms, 15 k-points, bands at 7 k-points): 25 s on 16 vCPUs (Intel Xeon).", "r²SCAN+rVV10 single point with independent-particle optics (12 atoms, 36 k-points, 127 bands, k·p interpolation between the k-points): 92 s on 4 vCPUs (Intel Xeon).", "r²SCAN+rVV10 single point with independent-particle optics (12 atoms, 36 k-points, 1 k-point for the optics, 34 empty bands): 60 s on 4 vCPUs (Intel Xeon).", "Together these used 17 vCPU-minutes."]}}